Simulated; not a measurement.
{"material": "amorphous As₃₃Te₆₇", "family": "selector and phase-change alloys", "design": {"base": "Te", "second": "As", "second_percent": 33, "third": null, "third_percent": 0, "fourth": null, "fourth_percent": 0}, "nominal_atomic_percent": {"As": 33.0, "Te": 67.0}, "method": "One cell of this glass, which learned potentials quenched from the melt and DFT then relaxed. One cell's values scatter about the glass's. The melts were cooled under a load, which was chosen to bring six trial glasses near their measured densities. So fast a quench leaves more disorder than a real glass has, and the composition may really crystallise or unmix. VASP then calculated the cells in r²SCAN+rVV10 at one k-point, without spin. A cell counts as relaxed if no force is over 0.15 eV/Å. A learned potential proposes how the ions follow a strain or a field, and directions in which it slides are pinned. That can leave one cell's modulus a fifth too high. The moduli are Voigt's averages, an upper bound. Neighbours are counted within 0.4 Å of the sum of their covalent radii but not across four-membered rings, and their means are over the atoms. The mean bond length averages each kind of bond's median. The formation energy is from the elements' crystals and molecules, whose runs had their own cutoff and k-meshes, with no correction. The electrons' responses are plain r²SCAN's. The spectrum is of independent electrons on a finer mesh, with the empty bands raised by HSE06's shift. Tauc's line is fitted where α is 100,000 to 400,000 per cm. The index is at 1550 nm, from that spectrum alone. The index leaves out the defects' absorption, below the Tauc gap or under 0.25 eV in r²SCAN. A nearly gapless cell's index can be a fifth from the others'.", "check_against_measurements": {"summary": "Against measurements on chalcogenide films and glasses, this method's mean error, and its root-mean-square error in a change, were: density 3% low and 4% (32 cases, and 1 with no value); Young's modulus 14% low and 20% (32 cases); index 7% high and 11% (18 cases); dielectric constant κ 4% high and 24% (8 cases, and 2 with no value); Tauc gap 22% low and 29% (27 cases). Over amorphous materials of all sorts, they were 1% high and 2% for 50 bond lengths, and 1% high and 13% for 53 coordination numbers. Between like materials the Tauc gap did no better than predicting no change. There were too few cases to judge dielectric constant κ. No formation energy or thermal conductivity was compared.", "properties": {"density": {"bar": "met", "least_change_taken_as_resolved": "10%"}, "Young's modulus": {"bar": "missed, with an error in a change of 20%, against a bar of 13% and 44% for predicting no change", "least_change_taken_as_resolved": "22%"}, "refractive index": {"bar": "missed, with an error in a change of 11%, against a bar of 3.5% and 22% for predicting no change", "least_change_taken_as_resolved": "13%"}, "mean bond length": {"bar": "missed, with an error in a change of 2.7% among films, against a bar of 2% and 22% for predicting no change", "least_change_taken_as_resolved": "4%"}, "mean coordination number": {"bar": "missed, with an error in a change of 13% (15% among films), against a bar of 10% and 69% for predicting no change", "least_change_taken_as_resolved": "17%"}}, "failed": {"Tauc gap, between like materials": "an error in a change of 29%, against a bar of 9% and 24% for predicting no change"}}, "atoms_in_the_cell": {"As": 34, "Te": 69}, "density_g_per_cm3": 5.395, "youngs_modulus_gpa": 14.131, "mean_coordination": 2.485, "mean_bond_length_angstrom": 2.698, "formation_energy_ev_per_atom": 0.131, "refractive_index": 4.587, "tauc_gap_ev": 0.686, "bulk_modulus_gpa": 15.568, "shear_modulus_gpa": 5.239, "hse06_gap_between_levels_at_gamma_ev": 0.272, "failures": ["It gave no response to a field. Its gap in r²SCAN is under 0.25 eV, which is too narrow for a finite field."], "structure_from_the_learned_potential": {"cubic_cell_side_angstrom": 14.878, "positions_angstrom": {"As": [[2.835, 6.129, 9.01], [1.117, 5.094, 3.841], [8.624, 13.138, 5.132], [12.023, 8.547, 14.729], [0.421, 12.302, 5.686], [6.06, 11.99, 7.782], [10.45, 3.375, 4.23], [8.46, 11.693, 8.361], [1.602, 2.791, 3.116], [2.394, 11.251, 4.702], [1.489, 9.538, 1.564], [0.433, 12.448, 11.102], [4.028, 2.688, 3.729], [4.002, 0.858, 0.476], [10.22, 11.89, 13.809], [11.304, 14.115, 14.194], [7.537, 4.26, 12.834], [6.672, 11.566, 5.42], [2.543, 5.421, 5.825], [12.63, 2.59, 5.188], [8.918, 13.947, 7.47], [8.424, 4.332, 10.467], [5.061, 2.874, 1.464], [9.57, 14.209, 1.163], [6.433, 7.594, 13.867], [2.89, 3.685, 9.521], [9.162, 9.609, 11.754], [0.343, 14.857, 8.137], [11.746, 2.588, 11.211], [2.582, 9.167, 7.806], [5.581, 10.088, 10.945], [9.606, 4.682, 14.186], [0.31, 12.355, 8.582], [8.135, 9.643, 5.991]], "Te": [[2.924, 9.837, 10.552], [9.523, 2.032, 9.974], [5.926, 13.864, 14.79], [5.097, 8.808, 7.154], [4.412, 14.205, 3.879], [13.542, 3.097, 14.111], [7.038, 8.054, 4.125], [13.609, 13.613, 0.358], [13.446, 10.586, 2.321], [2.062, 12.074, 2.185], [4.521, 1.592, 12.814], [13.439, 2.974, 9.096], [2.359, 3.044, 6.947], [13.956, 7.232, 13.526], [5.936, 10.146, 13.542], [12.532, 10.703, 13.299], [9.775, 7.692, 13.661], [2.597, 7.066, 11.492], [2.888, 11.876, 8.113], [8.564, 7.943, 1.707], [6.238, 3.297, 9.328], [10.233, 10.965, 5.071], [12.479, 14.585, 6.862], [5.397, 5.898, 8.207], [13.118, 12.615, 4.214], [13.13, 1.364, 2.861], [10.496, 5.862, 5.205], [10.24, 2.121, 14.427], [6.386, 14.666, 7.836], [13.264, 4.372, 1.669], [9.659, 11.517, 1.459], [0.654, 3.473, 10.961], [14.501, 6.613, 9.771], [8.325, 12.482, 10.845], [10.954, 8.37, 7.974], [6.772, 1.139, 4.928], [2.979, 12.227, 14.112], [4.484, 5.277, 4.082], [4.211, 6.724, 0.223], [7.731, 5.536, 5.434], [13.767, 4.989, 5.271], [2.564, 13.903, 11.607], [11.532, 13.739, 10.855], [2.203, 3.445, 0.612], [11.61, 9.56, 10.634], [5.539, 12.892, 11.139], [2.973, 0.211, 9.014], [14.087, 14.744, 11.204], [7.572, 1.714, 13.479], [8.132, 5.064, 1.76], [10.658, 0.123, 3.433], [0.166, 6.6, 1.089], [8.899, 2.702, 6.258], [1.329, 14.735, 5.622], [7.45, 1.967, 2.295], [0.527, 1.134, 14.776], [8.309, 7.942, 9.944], [5.901, 7.11, 11.305], [6.138, 12.655, 2.408], [11.918, 12.389, 8.436], [11.354, 5.061, 11.895], [12.109, 5.81, 8.432], [14.547, 9.288, 9.128], [1.464, 8.797, 5.035], [12.34, 8.429, 3.623], [1.298, 9.994, 13.864], [13.667, 8.904, 6.159], [3.538, 4.193, 12.564], [4.11, 8.946, 1.84]]}}, "structure_relaxed_by_dft": {"cubic_cell_side_angstrom": 15.174, "positions_angstrom": {"As": [[3.156, 6.149, 9.128], [0.742, 5.055, 4.145], [8.712, 12.891, 4.846], [12.62, 9.389, 15.109], [14.985, 12.428, 5.685], [6.138, 11.969, 7.562], [10.556, 3.056, 4.531], [8.495, 11.51, 8.164], [1.687, 2.926, 3.284], [1.982, 11.482, 4.94], [2.33, 9.961, 1.212], [0.835, 12.879, 11.112], [4.084, 3.229, 4.032], [3.749, 1.733, 0.911], [10.485, 12.31, 13.966], [11.061, 14.642, 14.736], [7.465, 4.244, 13.005], [6.737, 11.358, 5.224], [2.134, 5.573, 6.122], [12.755, 2.139, 5.288], [9.176, 13.664, 7.142], [8.481, 4.243, 10.654], [5.275, 3.452, 1.833], [9.625, 14.12, 1.557], [6.754, 7.847, 14.132], [3.049, 3.753, 9.774], [9.384, 9.688, 11.947], [0.332, 15.046, 8.139], [11.757, 2.611, 11.833], [2.536, 9.367, 7.878], [5.662, 9.979, 11.043], [9.586, 4.988, 14.144], [0.35, 12.574, 8.686], [8.216, 9.464, 5.908]], "Te": [[2.969, 9.802, 10.73], [9.703, 1.94, 10.392], [5.306, 13.929, 14.911], [4.916, 8.797, 6.913], [4.474, 14.563, 4.017], [13.586, 3.973, 14.457], [7.522, 7.784, 3.978], [13.525, 14.419, 0.323], [14.253, 9.965, 2.588], [1.707, 12.172, 2.394], [4.47, 1.831, 13.545], [13.956, 2.904, 9.606], [2.382, 3.128, 7.299], [14.659, 8.129, 13.946], [6.127, 10.351, 13.595], [12.858, 11.389, 13.396], [10.586, 8.013, 13.929], [2.696, 7.113, 11.611], [2.863, 12.035, 8.109], [9.215, 8.179, 1.333], [6.369, 3.318, 9.364], [10.334, 10.776, 4.913], [12.746, 15.061, 7.614], [5.693, 5.969, 8.425], [13.228, 12.297, 3.672], [13.335, 1.178, 2.813], [10.835, 5.57, 5.466], [10.447, 2.466, 14.47], [6.759, 14.612, 7.677], [13.088, 5.585, 1.583], [10.326, 11.512, 1.334], [0.824, 3.745, 11.342], [15.137, 6.752, 10.256], [8.46, 12.376, 10.656], [11.118, 8.161, 8.475], [6.885, 0.919, 4.902], [2.54, 13.764, 14.626], [4.172, 5.833, 4.534], [4.715, 7.081, 0.52], [8.015, 5.352, 5.457], [13.968, 4.378, 5.822], [2.797, 14.694, 11.262], [11.956, 14.329, 11.482], [2.096, 3.815, 0.756], [11.855, 9.644, 10.771], [5.758, 12.793, 11.0], [3.33, 0.215, 8.633], [14.659, 15.095, 11.476], [7.743, 1.759, 13.891], [8.876, 5.367, 1.469], [10.927, 15.024, 3.645], [0.273, 7.047, 1.192], [8.938, 2.496, 6.521], [0.893, 14.818, 5.55], [7.385, 1.952, 2.315], [15.161, 1.787, 0.019], [8.597, 7.87, 10.255], [6.127, 7.089, 11.666], [5.707, 12.88, 2.276], [12.028, 12.863, 9.154], [11.536, 5.292, 11.819], [12.498, 5.487, 9.124], [14.783, 9.369, 9.322], [1.319, 8.907, 5.312], [12.532, 8.064, 3.807], [1.959, 11.149, 14.016], [13.86, 8.7, 6.43], [3.858, 4.484, 13.111], [4.836, 9.495, 1.882]]}}, "run_times": ["melt and quench on a learned NEP in LAMMPS, and an anneal on PET-MAD-S 1.6, 6 runs (97 to 103 atoms): 985 to 1,357 s each on 4 vCPUs (AMD EPYC).", "r²SCAN+rVV10 relaxation in VASP, 6 runs (97 to 103 atoms): 1,513 to 4,142 s each on 16 vCPUs (AMD EPYC, Intel Xeon).", "r²SCAN response to a field in VASP, with no result, 3 runs: 101 to 16,566 s each on 16 vCPUs (AMD EPYC, Intel Xeon).", "r²SCAN+rVV10 elastic constants in VASP, 6 runs (97 to 103 atoms): 964 to 2,455 s each on 16 vCPUs (AMD EPYC, Intel Xeon).", "HSE06 levels in VASP, 4 runs (97 to 103 atoms): 163 to 347 s each on 16 vCPUs (AMD EPYC, Intel Xeon).", "r²SCAN optical spectrum in VASP, 4 runs (97 to 103 atoms): 557 to 2,065 s each on 16 vCPUs (AMD EPYC).", "r²SCAN response to a field in VASP (97 atoms): 7,166 s on 16 vCPUs (Intel Xeon)."]}